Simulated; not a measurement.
{"material": "amorphous SiO₂/largely crystalline HfO₂ with an oxide layer of 75% Na and 25% Tb", "family": "dipole layers between amorphous silica and largely crystalline hafnia", "design": {"dopant": "Na", "codopant": "Tb", "share": 25}, "added_cations_1e14_per_cm2": {"Na": 5.44, "Tb": 1.81}, "method": "Learned potentials made this structure. NEP89 quenched the two films, and PET-MAD relaxed them, and then, with every mass set to 25 u, melted the middle of the stack at 5000 K, held it at 3200 K for 4.5 ps, cooled it to 1400 K in 9 ps and then to 100 K, and relaxed it. r²SCAN in our DFT code at 500 eV (PAW, Γ point, dipole correction) then relaxed it for up to 12 steps, towards 0.12 eV/Å. Atoms tagged 0 stayed where the potentials put them, and those tagged 2 moved as one body. The undoped stacks' and crystalline oxides' values were calculated beforehand in our DFT code, with the same PAW files. A threshold shift is the vacuum step of a blank, which is the same stack with a layer of HfO₂, less this stack's. The learned potential is poor for open 4f shells, so it melted Y in place of Tb, and only the DFT relaxation tells the two apart. There Tb is trivalent, with its 4f electrons held in the core, so their levels are left out of the gap.", "check_against_measurements": "This method missed its check: for six elements, differences between mean shifts were 0.32 V off, where 0.25 was allowed and predicting no change gives 0.44. That supports a large change's direction, and not its size. The other quantities are unchecked. No measured shift was compared for Na. No measured shift was compared for Tb.", "limits": "There is no silicon channel, gate metal or fixed charge, and the layer was put at the interface by hand. The potentials have no explicit long-range electrostatics. PET-MAD's energies favour large dipoles more than r²SCAN's do, so it probably exaggerates differences between layers. The slab's free faces can set its gap. The melt's height is fixed by an assumed volume for each oxide, which the added thickness mostly repeats.", "note": "This is one small glass. Its step scatters from glass to glass by 0.6 to 1.2 V, depending on the layer, so only the mean of many is a prediction. A state's shares are as our DFT code divides it among the atoms, and another division would give other shares.", "caution": "Some of these results are doubtful; see the notes after them.", "zero_of_the_shifts": "The blank only adds HfO₂ to HfO₂, which should shift nothing, yet its vacuum step lies 0.26 ± 0.05 V from that of the stack with no layer, for an unknown cause. So the zero of these shifts is unsure by about that much, and those from the blank were mostly more negative than the measured ones.", "threshold_shift_of_all_cells_V": {"mean": -1.317, "standard_error": 0.083, "cells": 126, "mean_from_the_stack_with_no_layer": -1.059}, "r2SCAN": {"vacuum_step_hafnia_less_silica_eV": -0.101, "slab_gap_eV": 3.696, "highest_filled_state_shares": {"O": 0.94, "Si": 0.0, "Hf": 0.06, "Na": 0.0, "Tb": 0.0}, "lowest_empty_state_shares": {"O": 0.66, "Si": 0.27, "Hf": 0.01, "Na": 0.03, "Tb": 0.03}, "threshold_shift_V": -1.288, "largest_force_left_eV_per_angstrom": 0.357, "dopants": {"Na": {"effective_coordination_number": 4.83, "oxygen_bond_angstrom": 2.401, "share_of_its_oxygens_on_Si": 0.74, "share_of_its_oxygens_on_Hf": 0.48}, "Tb": {"effective_coordination_number": 5.26, "oxygen_bond_angstrom": 2.268, "share_of_its_oxygens_on_Si": 0.36, "share_of_its_oxygens_on_Hf": 0.73}}, "Si_O_Si_bridges": 40, "oxygens_on_one_Si": 16, "O_O_bonds": 0}, "structure_from_the_learned_potentials": {"cell_angstrom": [10.5, 10.5, 28.0], "elements": "O O O Si O O Si Si O O O O O O Si O O Si Si O O O Si O O Si Si Si Si O O O Si Si O O O O O O O O O Si O Si O O O O O O Si Si Si O Si O Si O Si O O Si O Si Si O O O O O O O Hf O O O Hf O O O Hf O O O O Hf Hf Hf O Hf Hf Hf O Hf Hf O Hf O Hf Hf O O O Hf Hf O O O O O Hf O O O Hf O O O Hf Hf O Hf O Hf Hf O O O O O O O O O Hf O O O O O O O Na Tb Na O O O O Tb Na O Na Na Na O", "tags": "00101011101100111000011000001111010101111000110011001100011111110000110021212221121112122211212111211121221221111212221222212111111222112222121211111111111111", "positions_angstrom": [[1.993, 1.491, 8.775], [4.124, 2.274, 7.378], [3.144, 9.6, 10.095], [9.264, 4.665, 5.854], [8.136, 0.314, 10.353], [5.684, 2.677, 5.346], [4.623, 9.699, 9.421], [7.069, 4.043, 13.527], [0.354, 1.736, 12.457], [8.797, 4.752, 7.408], [0.004, 8.259, 15.463], [0.764, 5.83, 9.752], [2.145, 7.383, 7.838], [10.11, 0.345, 8.53], [7.509, 5.18, 10.781], [1.049, 9.68, 11.864], [3.262, 3.598, 9.698], [0.971, 0.713, 7.767], [4.201, 2.12, 5.772], [4.209, 0.537, 5.41], [8.827, 8.846, 5.863], [3.618, 5.667, 13.448], [8.562, 0.795, 8.853], [0.707, 1.694, 6.485], [6.186, 9.282, 5.843], [2.077, 8.446, 6.605], [9.853, 7.606, 6.173], [4.667, 9.713, 6.231], [6.076, 1.341, 14.03], [6.881, 9.06, 11.72], [6.729, 4.477, 11.972], [6.897, 4.616, 9.36], [0.854, 7.152, 8.803], [10.437, 5.611, 11.236], [7.365, 2.613, 7.477], [6.97, 5.17, 14.615], [4.688, 10.034, 7.819], [5.49, 0.31, 10.285], [2.444, 7.303, 11.302], [0.752, 8.461, 9.752], [4.722, 0.49, 14.038], [10.065, 7.369, 7.799], [2.804, 2.816, 5.199], [7.881, 3.848, 8.395], [5.88, 2.952, 13.872], [9.354, 9.41, 15.198], [1.689, 9.894, 7.21], [1.978, 3.761, 7.476], [9.083, 4.812, 10.712], [5.385, 8.274, 9.676], [3.549, 8.567, 5.93], [7.71, 10.076, 7.866], [6.09, 7.811, 11.064], [4.272, 7.158, 13.549], [2.926, 2.761, 8.345], [8.186, 3.61, 5.18], [1.425, 3.113, 6.091], [6.863, 0.967, 12.619], [0.696, 0.281, 13.044], [9.556, 10.168, 16.742], [6.785, 0.12, 11.268], [2.327, 0.209, 16.571], [6.746, 1.147, 15.502], [1.941, 8.755, 10.848], [9.304, 6.249, 5.437], [7.235, 2.443, 5.855], [7.643, 9.903, 6.256], [7.726, 0.898, 5.564], [8.764, 2.494, 9.177], [4.978, 7.198, 12.027], [0.268, 4.088, 5.52], [0.856, 7.983, 5.622], [8.486, 4.736, 22.767], [7.815, 7.047, 17.023], [1.942, 2.983, 22.391], [0.692, 2.306, 15.382], [8.484, 1.236, 22.763], [0.47, 9.984, 21.006], [9.857, 8.233, 21.292], [7.418, 4.617, 18.247], [3.084, 8.228, 13.922], [0.468, 2.985, 21.004], [6.315, 8.102, 16.317], [4.874, 2.735, 17.002], [9.807, 4.604, 19.222], [3.193, 9.991, 20.808], [4.323, 8.315, 19.215], [1.942, 9.984, 22.393], [1.943, 6.482, 22.387], [7.193, 6.483, 22.395], [7.19, 1.43, 18.546], [3.568, 3.161, 18.444], [4.609, 8.236, 21.289], [3.114, 9.789, 18.443], [3.237, 8.236, 22.759], [8.461, 10.16, 18.696], [8.594, 6.224, 18.606], [9.424, 8.321, 19.04], [7.189, 2.983, 22.392], [10.357, 6.376, 17.563], [0.587, 1.241, 17.167], [0.01, 3.321, 13.833], [0.794, 1.235, 22.819], [5.093, 6.685, 17.103], [3.237, 4.733, 22.758], [9.856, 1.234, 21.292], [3.357, 9.942, 14.957], [6.045, 8.238, 22.82], [5.718, 2.983, 21.001], [5.417, 7.596, 14.582], [9.728, 1.221, 19.12], [6.862, 9.57, 17.731], [5.728, 0.901, 17.269], [3.195, 6.485, 20.803], [0.264, 4.98, 14.864], [5.721, 6.486, 21.005], [4.604, 1.233, 21.292], [0.796, 4.737, 22.817], [9.86, 10.242, 13.88], [8.444, 9.984, 20.808], [7.192, 9.984, 22.392], [9.854, 4.734, 21.292], [8.487, 8.234, 22.765], [8.483, 3.041, 18.75], [0.796, 8.231, 22.818], [3.743, 6.471, 18.425], [0.418, 8.282, 17.458], [9.504, 2.839, 17.093], [4.61, 9.704, 16.694], [4.228, 1.054, 18.904], [4.528, 4.738, 19.248], [8.443, 6.484, 20.809], [0.471, 6.483, 20.998], [6.044, 4.734, 22.816], [7.885, 8.845, 15.039], [1.664, 2.585, 18.106], [4.608, 4.734, 21.287], [6.043, 1.233, 22.818], [3.19, 2.98, 20.804], [3.235, 1.236, 22.767], [2.345, 7.856, 17.621], [8.44, 2.988, 20.808], [1.973, 0.342, 13.957], [5.723, 9.985, 20.999], [8.817, 6.453, 14.892], [0.661, 4.415, 16.949], [0.356, 2.592, 10.405], [7.277, 6.764, 10.745], [2.759, 4.882, 17.457], [10.068, 6.822, 12.149], [1.102, 9.964, 18.493], [3.01, 5.215, 11.325], [7.274, 3.549, 16.157], [8.55, 3.337, 13.595], [4.755, 4.897, 15.534], [9.309, 8.752, 11.418], [1.186, 6.891, 13.862], [0.92, 4.49, 11.962]]}, "structure_after_r2SCAN": {"cell_angstrom": [10.5, 10.5, 28.0], "elements": "O O O Si O O Si Si O O O O O O Si O O Si Si O O O Si O O Si Si Si Si O O O Si Si O O O O O O O O O Si O Si O O O O O O Si Si Si O Si O Si O Si O O Si O Si Si O O O O O O O Hf O O O Hf O O O Hf O O O O Hf Hf Hf O Hf Hf Hf O Hf Hf O Hf O Hf Hf O O O Hf Hf O O O O O Hf O O O Hf O O O Hf Hf O Hf O Hf Hf O O O O O O O O O Hf O O O O O O O Na Tb Na O O O O Tb Na O Na Na Na O", "tags": "00101011101100111000011000001111010101111000110011001100011111110000110021212221121112122211212111211121221221111212221222212111111222112222121211111111111111", "positions_angstrom": [[1.993, 1.491, 8.775], [4.124, 2.274, 7.378], [3.27, 9.526, 10.067], [9.264, 4.665, 5.854], [8.21, 0.239, 10.332], [5.684, 2.677, 5.346], [4.734, 9.692, 9.405], [7.475, 4.241, 13.604], [0.676, 1.634, 12.376], [8.797, 4.752, 7.408], [0.539, 7.979, 15.242], [0.807, 5.804, 9.689], [2.145, 7.383, 7.838], [10.11, 0.345, 8.53], [7.697, 5.216, 10.783], [1.227, 9.537, 11.845], [3.393, 3.57, 9.65], [0.971, 0.713, 7.767], [4.201, 2.12, 5.772], [4.209, 0.537, 5.41], [8.827, 8.846, 5.863], [3.888, 5.594, 13.355], [8.57, 0.763, 8.847], [0.707, 1.694, 6.485], [6.186, 9.282, 5.843], [2.077, 8.446, 6.605], [9.853, 7.606, 6.173], [4.667, 9.713, 6.231], [6.541, 1.446, 14.035], [6.882, 9.084, 11.756], [6.988, 4.572, 12.047], [6.964, 4.638, 9.412], [0.854, 7.152, 8.803], [10.603, 5.519, 11.198], [7.365, 2.613, 7.477], [7.329, 5.491, 14.561], [4.688, 10.034, 7.819], [5.562, 0.327, 10.271], [2.581, 7.181, 11.134], [0.814, 8.452, 9.741], [5.14, 0.701, 14.202], [10.065, 7.369, 7.799], [2.804, 2.816, 5.199], [7.881, 3.848, 8.395], [6.384, 3.083, 14.065], [9.883, 9.124, 15.052], [1.689, 9.894, 7.21], [1.978, 3.761, 7.476], [9.237, 4.751, 10.651], [5.59, 8.306, 9.582], [3.549, 8.567, 5.93], [7.71, 10.076, 7.866], [6.281, 7.806, 10.958], [4.526, 7.093, 13.355], [2.926, 2.761, 8.345], [8.186, 3.61, 5.18], [1.425, 3.113, 6.091], [7.064, 1.099, 12.503], [1.152, 0.216, 12.976], [10.061, 9.802, 16.595], [6.864, 0.137, 11.244], [2.636, -0.315, 16.19], [7.435, 1.007, 15.31], [2.067, 8.659, 10.782], [9.304, 6.249, 5.437], [7.235, 2.443, 5.855], [7.643, 9.903, 6.256], [7.726, 0.898, 5.564], [8.74, 2.468, 9.178], [5.18, 7.023, 11.815], [0.268, 4.088, 5.52], [0.856, 7.983, 5.622], [9.138, 4.337, 22.486], [8.32, 6.694, 16.884], [2.594, 2.584, 22.11], [1.261, 2.106, 15.196], [9.136, 0.838, 22.481], [1.122, 9.585, 20.724], [10.509, 7.834, 21.011], [7.987, 4.32, 18.222], [3.317, 8.163, 13.571], [1.12, 2.586, 20.722], [6.873, 7.664, 15.983], [5.364, 2.385, 16.762], [10.455, 4.203, 18.913], [3.845, 9.592, 20.526], [5.0, 7.916, 18.924], [2.595, 9.585, 22.112], [2.595, 6.084, 22.106], [7.845, 6.084, 22.114], [7.73, 1.029, 18.332], [4.124, 2.749, 18.272], [5.261, 7.837, 21.008], [3.751, 9.396, 18.212], [3.889, 7.837, 22.478], [8.952, 9.784, 18.443], [9.257, 5.895, 18.385], [10.051, 7.974, 18.786], [7.841, 2.584, 22.11], [10.948, 6.082, 17.278], [1.097, 0.901, 16.956], [0.422, 3.191, 13.758], [1.446, 0.836, 22.538], [5.571, 6.256, 16.693], [3.889, 4.334, 22.476], [10.508, 0.835, 21.01], [3.865, 9.766, 14.693], [6.698, 7.839, 22.538], [6.371, 2.584, 20.72], [5.622, 7.786, 14.321], [10.288, 0.803, 18.84], [7.418, 9.212, 17.306], [6.314, 0.576, 16.95], [3.847, 6.086, 20.522], [0.954, 4.781, 14.732], [6.373, 6.087, 20.724], [5.256, 0.834, 21.01], [1.448, 4.338, 22.536], [10.385, 10.17, 13.914], [9.096, 9.585, 20.527], [7.844, 9.585, 22.11], [10.507, 4.335, 21.011], [9.139, 7.835, 22.484], [9.012, 2.662, 18.47], [1.448, 7.832, 22.537], [4.347, 6.087, 18.163], [1.047, 7.996, 17.221], [10.077, 2.441, 16.868], [5.068, 9.47, 16.492], [4.829, 0.691, 18.671], [5.158, 4.352, 18.958], [9.095, 6.085, 20.528], [1.123, 6.084, 20.716], [6.696, 4.335, 22.535], [8.459, 8.48, 14.733], [2.252, 2.162, 17.892], [5.26, 4.335, 21.006], [6.695, 0.834, 22.537], [3.842, 2.581, 20.523], [3.887, 0.837, 22.486], [2.934, 7.46, 17.458], [9.093, 2.589, 20.526], [2.596, 0.294, 13.593], [6.375, 9.586, 20.718], [9.53, 6.187, 14.73], [1.218, 4.05, 16.824], [0.238, 2.528, 10.427], [7.533, 6.823, 10.676], [3.331, 4.486, 17.252], [10.242, 6.668, 12.198], [1.755, 9.622, 18.298], [3.221, 5.131, 11.212], [6.714, 4.225, 16.483], [8.974, 3.592, 13.575], [4.369, 4.378, 15.148], [9.374, 8.677, 11.945], [1.592, 6.72, 13.655], [1.134, 4.396, 11.839]]}, "notes_on_the_results": {"known_limit": "Where our DFT code holds a lanthanide's 4f shell in the core, it uses pslibrary's PAW files with an added f projector. That projector was set by agreement with VASP, so a repeat in VASP isn't wholly independent. "}, "run_times": ["melt and quench of 2 cells with the learned potential PET-MAD, 64 runs (158 atoms): 2,491 to 6,196 s each on 4 vCPUs (AMD EPYC, Intel Xeon).", "r²SCAN relaxation in our DFT code, 127 runs (158 atoms): 100 to 1,220 s each on 16 vCPUs (AMD EPYC, Intel Xeon).", "HSE06 single point in our DFT code, 4 runs (158 atoms): 748 to 918 s each on 16 vCPUs (Intel Xeon)."]}